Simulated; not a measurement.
{"formula": "FeSnF6", "space_group": "P-1", "property": "surface energy and band edges", "of": {"face": "(0 1 1)", "termination": "F, with 2 F at 1.35 Å beneath it as cut"}, "method": {"name": "r²SCAN+U (U = 2.5 eV on Fe) on a slab", "program": "dft"}, "notes": ["The cut parts a slightly buckled plane of atoms, and a face that ends in the whole plane can have very different values.", "The cut breaks 6.9 Fe–F (2.09 Å) bonds per nm², for the two new faces together.", "In the slab, the orbitals that have a U started from the crystal's own filling. The free atoms were slightly shaken. The outer ions' other fillings weren't searched, and one may lie lower.", "The slab is bare and stoichiometric. A learned potential (PET-OMat) chose its cut and starting positions, from which r²SCAN+U relaxed it.", "The values leave out spin–orbit coupling.", "The remaining notes are on the crystal's structure and ground state.", "In our tests on five chlorides and bromides, the gap in r²SCAN with a U was up to 1.5 eV too narrow. We have tested no fluoride, whose gap may be several eV too narrow.", "r²SCAN+U can choose the wrong magnetic order, or give one to a crystal that really has none.", "With a U, an order of the d orbitals can distort a crystal far more than it really does."], "caution": "Some of these results are doubtful; see the notes after them.", "values": {"surface_energy_J_per_m2": null, "ionisation_energy_eV": null, "electron_affinity_eV": null}, "structure": {"cell": {"a": 5.111, "b": 5.171, "c": 5.579, "alpha": 63.43, "beta": 63.11, "gamma": 60.94}, "sites": [["Fe", "1a", 0, 0, 0], ["Sn", "1h", 0.5, 0.5, 0.5], ["F", "2i", 0.1246, 0.3868, 0.7454], ["F", "2i", 0.2512, 0.8671, 0.2605], ["F", "2i", 0.3928, 0.7468, 0.7382]], "relaxed_in": "r²SCAN+U (U = 2.5 eV on Fe)", "starting_structure": "a calculated one from the Materials Project", "slab": {"atoms": 48, "thickness_A": 11.4, "surface_cell": {"a": 7.64, "b": 7.62, "gamma": 95.9}}}, "ground_state": {"method": "r²SCAN+U", "program": "dft", "energy_above_hull_meV_per_atom": 0, "magnetic_order": "antiferromagnetic"}, "notes_on_the_results": {"notes": ["The slab, or the cell that it's set against, may not have kept the crystal's state of spins and orbitals. So its figures are unreliable, and none is given as a value.", "The remaining notes are on the crystal's structure and ground state.", "The crystal's relaxation began in space group R-3 with 8 atoms in the primitive cell, and didn't keep that symmetry."], "on_the_method": {"known_error": "None applies, since it gives no value."}}, "run_times": {"this_property": ["The learned potential PET-OMat, first guess at the structure, which DFT may not use (16 atoms): 10 s on 4 vCPUs (AMD EPYC).", "The learned potential PET-OMat, screening and relaxations of candidate slabs, 4 runs: from 2.1 min (at most 96 atoms, 1 face) to 7.4 min (at most 96 atoms, 13 faces) on 16 vCPUs, summing to 19 min.", "r²SCAN+U relaxation in a fixed cell, 8 runs (spin-polarised): from 37 s (16 atoms, 4×4×4 k-mesh, 5 steps) to 7.6 min (80 atoms, 9 k-points, cell with vacuum, 6 steps) on 16 vCPUs (AMD EPYC), summing to 24 min.", "r²SCAN+U single point, 10 runs (spin-polarised): from 7 s (16 atoms, 63 k-points) to 2.4 min (80 atoms, 9 k-points, cell with vacuum) on 16 vCPUs (AMD EPYC), summing to 7.0 min.", "r²SCAN+U single point with band energies, 2 runs (spin-polarised, cell with vacuum): 2.9 min (48 atoms, 16 k-points, bands at 38 k-points) and 4.8 min (80 atoms, 9 k-points, bands at 20 k-points) on 16 vCPUs (AMD EPYC).", "r²SCAN+U single point with band energies (16 atoms, 32 k-points, bands at 1 k-point, spin-polarised): 17 s on 4 vCPUs (AMD EPYC).", "HSE06 single point (16 atoms, 32 k-points, spin-polarised): 46 s on 16 vCPUs (AMD EPYC).", "HSE06 single point, 2 runs (spin-polarised, cell with vacuum): 61 min (32 atoms, 9 k-points) and 3.0 h (48 atoms, 4 k-points) on 16 vCPUs (AMD EPYC).", "Together these used 80 vCPU-hours.", "These runs were for 3 cuts of its faces together."]}}